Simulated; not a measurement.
{"formula": "YScPd2Bi2", "space_group": "Pm", "property": "relaxed structure and formation energy", "method": {"name": "r²SCAN", "program": "dft", "known_error": "On compounds other than oxides and halides in our tests, it missed measured formation enthalpies by 0.06 eV per atom and volumes by 1.6% on average. Its competing phases and elements may have used any of our builds. Put on one zero, their energies agreed within 0.13 meV per atom in nine of ten, but about one magnetic run in fifty ended in another state."}, "notes": ["A learned potential took the relaxation's first steps, and DFT finished it. No distortion of lower symmetry was looked for, except any that an order of spins or orbitals brings, so the crystal may be unstable against one.", "The values with spin–orbit coupling rest on a further run, with no atom moved. All the others leave it out. In our tests on four compounds of Pb, formation energies lay 0.12 eV per atom below measured enthalpies on average without the coupling, and 0.03 below with it.", "The hull is built from a list of measured and predicted phases of these elements, in the same method. Most of those were relaxed by a learned potential and then loosely by DFT, which in a few left the potential's cell as it was.", "In our tests the cohesive energies of 22 transition metals missed by 0.4 eV per atom on average, and a compound carries its elements' errors in proportion.", "Without spin–orbit coupling, which lowers free atoms of Tl, Pb, Bi and Po, the cohesive energy is too high.", "A label such as Y1 counts that element's sites, in the structure's order.", "Our list of phases has no other structure of this formula, so none was compared.", "Its band edges weren't searched for again with spin–orbit coupling, so its gap with that may be too wide. Its two gaps alone don't show whether spin–orbit coupling has inverted the bands.", "Without spin–orbit coupling, the gap in r²SCAN of a compound of Pb, Bi or Po can be far wider than the real one, as it is in PbTe and Bi₂Te₃."], "caution": "Some of these results are doubtful; see the notes after them.", "structure": {"cell": {"a": 9.308, "b": 4.654, "c": 13.958, "beta": 109.45}, "sites": [["Y", "1a", 0, 0, 0], ["Y", "1a", 0.2506, 0, 0.4981], ["Y", "1a", 0.5019, 0, -0.0001], ["Y", "1b", 0.1242, 0.5, 0.7475], ["Sc", "1a", 0.7479, 0, 0.4963], ["Sc", "1b", 0.3764, 0.5, 0.2497], ["Sc", "1b", 0.6254, 0.5, 0.7464], ["Sc", "1b", 0.8752, 0.5, 0.2504], ["Pd", "1a", 0.1864, 0, 0.8736], ["Pd", "1a", 0.441, 0, 0.3705], ["Pd", "1a", 0.6867, 0, 0.8681], ["Pd", "1a", 0.9314, 0, 0.3717], ["Pd", "1b", 0.0649, 0.5, 0.1315], ["Pd", "1b", 0.3211, 0.5, 0.6251], ["Pd", "1b", 0.568, 0.5, 0.1308], ["Pd", "1b", 0.8051, 0.5, 0.619], ["Bi", "1a", 0.1258, 0, 0.2512], ["Bi", "1a", 0.3789, 0, 0.7486], ["Bi", "1a", 0.6266, 0, 0.2505], ["Bi", "1a", 0.8691, 0, 0.7434], ["Bi", "1b", 0.2524, 0.5, 0.0035], ["Bi", "1b", 0.502, 0.5, 0.4949], ["Bi", "1b", 0.7506, 0.5, 0.9986], ["Bi", "1b", 0.9951, 0.5, 0.4963]], "relaxed_in": "r²SCAN", "before_relaxation": {"source": "a calculated one from the Open Quantum Materials Database", "space_group": "Pm", "cell": {"a": 9.357, "b": 4.678, "c": 14.03, "beta": 109.44}, "sites": [["Y", "1a", 0, 0, 0], ["Y", "1a", 0.2501, 0, 0.498], ["Y", "1a", 0.5016, 0, 0], ["Y", "1b", 0.124, 0.5, 0.7474], ["Sc", "1a", 0.748, 0, 0.4966], ["Sc", "1b", 0.3765, 0.5, 0.2499], ["Sc", "1b", 0.625, 0.5, 0.7468], ["Sc", "1b", 0.8751, 0.5, 0.2501], ["Pd", "1a", 0.1864, 0, 0.8736], ["Pd", "1a", 0.4411, 0, 0.3709], ["Pd", "1a", 0.6864, 0, 0.8685], ["Pd", "1a", 0.9315, 0, 0.3715], ["Pd", "1b", 0.065, 0.5, 0.1312], ["Pd", "1b", 0.3205, 0.5, 0.6248], ["Pd", "1b", 0.5676, 0.5, 0.1308], ["Pd", "1b", 0.8051, 0.5, 0.6193], ["Bi", "1a", 0.1261, 0, 0.2511], ["Bi", "1a", 0.3786, 0, 0.7485], ["Bi", "1a", 0.6264, 0, 0.2506], ["Bi", "1a", 0.869, 0, 0.7438], ["Bi", "1b", 0.2523, 0.5, 0.0034], ["Bi", "1b", 0.502, 0.5, 0.4952], ["Bi", "1b", 0.7506, 0.5, 0.9989], ["Bi", "1b", 0.9948, 0.5, 0.4963]]}}, "values": {"formation_energy_eV_per_atom": -0.972, "energy_above_hull_meV_per_atom": 9, "cohesive_energy_eV_per_atom": 4.46, "band_gap_eV": 0.21, "gap_is_direct": false, "least_direct_gap_eV": 0.23, "density_g_per_cm3": 8.91, "volume_Å3_per_atom": 23.76, "magnetic_order": "none", "formation_energy_with_spin_orbit_eV_per_atom": -0.93, "band_gap_with_spin_orbit_eV": 0.12, "least_direct_gap_with_spin_orbit_eV": 0.14, "dimensions_of_bonding": 3, "is_polar": true, "nearest_neighbours_Å": {"Sc–Pd": 2.77, "Pd–Bi": 2.78, "Y–Pd": 2.86}, "neighbours": {"Y1, Y2, Y3 and Y4": "4 Pd at 2.86 to 2.91 Å and 6 Bi at 3.25 to 3.38 Å", "Sc1, Sc2, Sc3 and Sc4": "4 Pd at 2.77 to 2.83 Å and 6 Bi at 3.23 to 3.32 Å", "Pd1": "4 Y (3 at 2.86 and 1 at 2.88 Å) and 4 Bi (3 at 2.89 and 1 at 2.91 Å)", "Pd2, Pd4 and Pd8": "4 Bi at 2.78 to 2.85 Å, 3 Sc at 2.81 to 2.83 Å and 1 Y at 2.90 to 2.91 Å", "Pd3, Pd5 and Pd7": "4 Bi at 2.79 to 2.90 Å, 2 Sc at 2.79 to 2.82 Å and 2 Y at 2.88 to 2.91 Å", "Pd6": "1 Sc at 2.77 Å, 4 Bi (2 at 2.84, 1 at 2.86 and 1 at 2.97 Å) and 3 Y (2 at 2.87 and 1 at 2.89 Å)", "Bi1 and Bi6": "4 Pd at 2.78 to 2.86 Å, 2 Y at 3.25 to 3.31 Å and 4 Sc at 3.23 to 3.31 Å", "Bi2": "4 Pd (1 at 2.79, 2 at 2.84 and 1 at 2.89 Å), 2 Sc at 3.28 Å and 4 Y (1 at 3.30, 1 at 3.31 and 2 at 3.32 Å)", "Bi3": "4 Pd (2 at 2.78 and 2 at 2.81 Å), 5 Sc (1 at 3.23, 2 at 3.28 and 2 at 3.29 Å) and 1 Y at 3.30 Å", "Bi4 and Bi8": "4 Pd at 2.81 to 2.97 Å, 3 Sc at 3.24 to 3.27 Å and 3 Y at 3.31 to 3.38 Å", "Bi5": "4 Pd (2 at 2.88 and 2 at 2.89 Å), 1 Sc at 3.24 Å and 5 Y (4 at 3.30 and 1 at 3.37 Å)", "Bi7": "4 Pd (2 at 2.89 and 2 at 2.90 Å), 4 Y (2 at 3.28 and 2 at 3.29 Å) and 2 Sc at 3.31 and 3.32 Å"}, "lowest_mixture_of_other_formulas": [{"formula": "ScPdBi", "space_group": "F-43m", "share_of_atoms": 0.5, "formation_energy_eV_per_atom": -0.909, "structure_is_from": "the Materials Project"}, {"formula": "YPdBi", "space_group": "F-43m", "share_of_atoms": 0.5, "formation_energy_eV_per_atom": -1.052, "structure_is_from": "the Materials Project"}], "energy_above_that_mixture_meV_per_atom": 9}, "notes_on_the_results": {"notes": ["With a gap as narrow as this crystal's, r²SCAN can put the wrong valley lowest, as it does in Ge.", "The formation energy is relative to hcp Y (ferromagnetic in r²SCAN, unlike the real metal; the moments lower that metal by about 40 meV per Y atom), hcp Sc (ferromagnetic in r²SCAN, unlike the real metal; the moments lower that metal by about 40 meV per Sc atom), fcc Pd (ferromagnetic in r²SCAN, unlike the real metal; the moments lower that metal by about 10 meV per Pd atom) and rhombohedral Bi.", "No moments survive from a start with parallel spins.", "The band gap is indirect, from Γ to the zone-boundary point k = (0, 0.5, 0.5). The least direct gap lies at Γ. Here k is in the reciprocal axes of the conventional cell."]}, "run_times": {"relaxation_and_ground_state": ["The learned potential PET-MAD, first guess at the structure, which DFT may not use (24 atoms): 17 s on 4 vCPUs (AMD EPYC).", "r²SCAN single point, 4 runs (24 atoms): from 10 s (24 k-points, spin-polarised, light settings) to 52 s (96 k-points) on 16 vCPUs, summing to 2.3 min.", "r²SCAN single point, 2 runs (24 atoms, 24 k-points): 35 s (light settings) and 49 s on 4 vCPUs (Intel Xeon).", "r²SCAN relaxation (24 atoms, 48 k-points, 4 steps): 18 s on 16 vCPUs (AMD EPYC).", "r²SCAN single point with band energies, 3 runs (24 atoms, 48 k-points): from 36 s (bands at 5 k-points) to 88 s (bands at 64 k-points) on 16 vCPUs (Intel Xeon), summing to 2.7 min.", "r²SCAN+SOC single point with band energies (24 atoms, 24 k-points, bands at 14 k-points): 39 s on 16 vCPUs (AMD EPYC).", "Together these used 1.7 vCPU-hours."]}}